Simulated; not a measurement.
{"formula": "LiTaO3", "space_group": "R3c", "property": "a dopant's or impurity's charge states, levels and formation energy", "of": {"defect": "interstitial Na"}, "series": ["Guests between the atoms in LiTaO3 (R3c)", "Na between the atoms in different crystals"], "results": {"r²SCAN": {"method": {"name": "r²SCAN supercell at one k-point, searched from several starting structures in PBEsol, corrected for its size, and set against HSE06's band edges, with the energies of the states that are stable or nearly so from a larger supercell of 190 atoms", "program": "VASP 6.6.1 for the supercells and the alignment of the band edges, and our DFT code for the host's permittivities, gap in HSE06 and competing phases, with our own scripts for the search, the relaxations and the size correction", "known_error": "As it's run here, against 10 measured levels of interstitials (all in Si or Ge), this method was 0.08 eV off on average, or 7% of the gap (18% at worst), where guessing mid-gap is 27% off. Any that it didn't find in the gap (2) count as at its edge. That passed our mark. The tests of the method as it's run here weren't blind: the calculation, and our rules for which values count, were refined after results on those cases had been seen, though nothing was fitted to them. Formation energies were checked only for 8 interstitial 3d metals in Si, and were 0.43 eV (16%) from measured ones on average, and mostly too low.", "formation_energies": "They are VASP's, all raised by 0.02 eV, which is our DFT code's difference from it on single points at a charge of +1, each with its own elements. That is because VASP's PAW files here are lighter."}, "values": {"host_band_gap_in_HSE06_eV": 5.44, "stable_charges": [1, 0], "further_charges_may_be_stable": true, "transition_levels": [{"charges": "+1/0", "rests_on": "the carrier's orbital in the distorted cell without it, which avoids self-interaction", "above_valence_band_eV": 5.09, "below_conduction_band_eV": 0.35}], "formation_energy_with_fermi_level_at_valence_band_top_eV": {"+1": -3.11, "0": 1.98}, "formation_energy_with_fermi_level_in_mid_gap_eV": -0.39, "growth_for_these_energies": {"favours_the_defect": "most", "chemical_potentials_from_elements_at_0_K_eV": {"Na": -1.03}, "in_equilibrium_with": ["solid LiTaO₂ (structure by analogy)", "solid Li₃TaO₄ from the Materials Project", "solid NaTaO₃ from the Materials Project"]}, "unpaired_electrons": {"+1": 0, "0": 1}}, "bader_charges": {"method": "Bader's partition of r²SCAN's density in our DFT code, on VASP's structures and spins, in units of e. They are usually much smaller than formal charges.", "by_the_cell's_charge": {"+1": {"guest": 0.87, "nearest_neighbours": [{"element": "O", "count": 6, "mean_charge": -1.32, "in_the_perfect_crystal": -1.32}]}}}, "second_code": {"method": "Our DFT code repeated the stable states in r²SCAN as single points on VASP's structures and spins, with its own PAW files and its own energies of the elements. It then searched each for a lower electronic state, with the spin free and the atoms held. The structures, the band edges, any change in a larger supercell and any hydrogen-like estimate are taken from the first calculation, so those aren't checked. For a localised carrier only the closed shell at its structure was repeated, since its energy is taken from that.", "levels_above_valence_band": {"(+1/0)": {"VASP_eV": 5.09, "dft_eV": 5.09, "difference_as_percent_of_the_gap": -0.1}}, "formation_energy_from_the_elements_in_mid_gap": {"VASP_eV": -1.44, "dft_eV": -1.43, "difference_as_percent": 1.2}, "search_by_charge": {"+1": "It found no state more than 0.05 eV lower."}}}, "HSE06": {"method": {"name": "HSE06 supercell at one k-point, with the atoms relaxed from where r²SCAN left them after a search in PBEsol, and corrected for its size, with r²SCAN's changes of energy in a larger supercell of 190 atoms", "program": "Our DFT code, after the semilocal runs in VASP 6.6.1, with our own scripts for the search, the relaxations and the size correction", "known_error": "As it's run here, against 9 measured levels of interstitials (all in Si or Ge), this method was 0.13 eV off on average, or 12% of the gap (28% at worst), where guessing mid-gap is 26% off. Any that it didn't find in the gap (2) count as at its edge. That missed our pass mark, since it lacked over a fifth of the levels. It gave no value for 1 more. The tests of the method as it's run here weren't blind: the calculation, and our rules for which values count, were refined after results on those cases had been seen, though nothing was fitted to them."}, "values": {"host_band_gap_eV": 5.43, "stable_charges": [1, 0], "further_charges_may_be_stable": true, "transition_levels": [{"charges": "+1/0", "above_valence_band_eV": null, "below_conduction_band_eV": null}]}}, "DD-RSH-CAM": {"method": {"name": "DD-RSH-CAM supercell at one k-point, with the atoms relaxed from where r²SCAN left them after a search in PBEsol, and corrected for its size, with r²SCAN's changes of energy in a larger supercell of 190 atoms", "program": "Our DFT code, after the semilocal runs in VASP 6.6.1, with our own scripts for the search, the relaxations and the size correction", "known_error": "As it's run here, against 9 measured levels of interstitials (all in Si or Ge), this method was 0.23 eV off on average, or 20% of the gap (54% at worst), and mostly too high, where guessing mid-gap is 26% off. Any that it didn't find in the gap (2) count as at its edge. That missed our pass mark, since it lacked over a fifth of the levels. It gave no value for 1 more. The tests of the method as it's run here weren't blind: the calculation, and our rules for which values count, were refined after results on those cases had been seen, though nothing was fitted to them."}, "values": {"stable_charges": null, "transition_levels": null}}}, "agreement": "The functionals r²SCAN and HSE06 agree that this defect can turn positive (a donor level), and that it is stable at a charge of +1 and 0. A level counts here however deep it is, and needn't dope the crystal. Further charges may be stable in each. The defect has no settled list of charges in DD-RSH-CAM. No level has a value in two of them. Levels that aren't settled in HSE06 and DD-RSH-CAM are left out of this comparison, and may differ more. These results aren't independent: the hybrids start from r²SCAN's structures and spins, or from each other's, and try no other charge, and r²SCAN takes HSE06's band edges.", "formation_energy_from_the_elements_in_mid_gap": {"about": "The guest comes from its element at 0 K, and any atom that it replaces returns to its own, so no compound limits their chemical potentials. The Fermi level is in the middle of HSE06's gap, and each method has its own lowest charge there. The elements have r²SCAN's structures and magnetic orders in each method, but for weak moments and moves worth under 0.05 eV, and any change that r²SCAN found in a larger supercell is added in each. Unless it's noted otherwise, the r²SCAN and rev-vdW-DF2 values are VASP's, shifted by our DFT code's difference from it on single points in r²SCAN. The HSE06 value comes from the same code and supercells as its levels, with no dispersion forces. The rev-vdW-DF2 value comes from single points in VASP on r²SCAN's structures and spins, at each charge within 0.5 eV of the lowest in r²SCAN. HSE06's and rev-vdW-DF2's formation energies haven't been checked against measurements.", "r²SCAN": {"program": "VASP, shifted towards our DFT code", "charge": 1, "energy_eV": -1.43}, "HSE06": {"program": "our DFT code", "charge": 1, "energy_eV": -1.3, "by_charge_with_fermi_level_at_valence_band_top_eV": {"+1": -4.01}}, "rev-vdW-DF2": {"program": "VASP, shifted towards our DFT code", "charge": 1, "energy_eV": -1.18}, "agreement": {"on_the_sign": "they agree", "spread_eV": 0.25, "spread_as_percent_of_the_mean_size": 19}}, "explaining_quantities": {"about": "These are for the first supercell, and the charges that came out stable, except those whose energy is only an estimate. Each functional relaxes from the last one's structure, and stops once it's predicted to gain under 8 meV more (16 in r²SCAN, after its first step), so distances may be a few hundredths of an Å off its own minimum, or still the last one's. One k-point can split bonds that should be equal, by as much as 6% for a soft centre in a narrow gap, and so a splitting of that size doesn't show a real distortion. A guest's move off its site may be false too. Orbitals are Kohn–Sham ones at the supercell's one k-point, which misses the band edges, and count from that functional's own valence-band top with no correction for the cell's charge, so they aren't transition levels. The nearest atoms needn't all be bonded.", "host_band_edges_on_r²SCAN's_structure_with_the_mean_potentials_aligned": {"r²SCAN": {"valence_band_top_eV": 0.0, "conduction_band_bottom_eV": 4.33}, "HSE06": {"valence_band_top_eV": -0.72, "conduction_band_bottom_eV": 4.71}}, "host_static_permittivity_in_r²SCAN_principal_values": [34.2, 39.5, 39.5], "r²SCAN": {"moments_and_shares": "within VASP's atomic spheres", "by_charge": {"+1": {"nearest_atoms_Å": {"O": [2.14, 2.15, 2.16, 2.41, 2.41, 2.44]}, "largest_move_of_a_host_atom_Å": 3.07, "the_cell's_moment_μB": 0, "highest_filled_orbital": {"eV": 0.0, "percent_on_the_guest": 0}, "lowest_empty_orbital": {"eV": 4.34, "percent_on_the_guest": 0}}, "0": {"nearest_atoms_Å": {"O": [2.08, 2.15, 2.16, 2.4, 2.42, 2.44]}, "largest_move_of_a_host_atom_Å": 3.07, "percent_of_the_trapped_carrier_on_the_guest": 0}}}, "HSE06": {"moments_and_shares": "Hirshfeld's and Voronoi's, in our DFT code", "by_charge": {"+1": {"nearest_atoms_Å": {"O": [2.15, 2.16, 2.17, 2.42, 2.42, 2.45]}, "largest_move_of_a_host_atom_Å": 3.07, "the_cell's_moment_μB": 0, "highest_filled_orbital": {"eV": -0.01, "percent_on_the_guest": 0}, "lowest_empty_orbital": {"eV": 5.48, "percent_on_the_guest": 0}}}}, "DD-RSH-CAM": {"moments_and_shares": "Hirshfeld's and Voronoi's, in our DFT code", "by_charge": {"+1": {"is_settled": false, "nearest_atoms_Å": {"O": [2.16, 2.16, 2.17, 2.42, 2.42, 2.44]}, "largest_move_of_a_host_atom_Å": 3.08, "the_cell's_moment_μB": 0, "highest_filled_orbital": {"eV": -0.01, "percent_on_the_guest": 0}, "lowest_empty_orbital": {"eV": 6.61, "percent_on_the_guest": 0}}, "0": {"is_settled": false, "nearest_atoms_Å": {"O": [2.15, 2.17, 2.17, 2.44, 2.45, 2.45]}, "largest_move_of_a_host_atom_Å": 3.07, "the_cell's_moment_μB": 1, "moment_on_the_guest_μB": 0.0, "highest_filled_orbital": {"eV": 5.48, "percent_on_the_guest": 0}, "lowest_empty_orbital": {"eV": 6.55, "percent_on_the_guest": 0}}}}}, "structure": {"host": {"relaxed_in": "r²SCAN", "relaxed_by": "our DFT code", "cell": {"a": 5.137, "c": 13.801}, "sites": [["Li", "6a", 0, 0, 0], ["Ta", "6a", 0, 0, 0.2171], ["O", "18b", 0.0471, 0.3436, 0.286]], "starting_structure": "a measured one from the Crystallography Open Database"}, "defect_in_r²SCAN": {"supercell_vectors_Å": [[5.137, -8.898, 0.0], [-5.137, -8.898, 0.0], [-5.137, -2.966, -9.201]], "the_16_nearest_atoms_from_the_guest_by_charge_Å": {"+1": [["O", 0.95, -1.85, -0.51], ["O", -2.09, 0.04, -0.5], ["O", 1.06, 1.82, -0.51], ["O", 1.56, 0.19, 1.82], ["O", -0.64, -1.46, 1.81], ["O", -0.91, 1.36, 1.81], ["Ta", 2.59, 1.49, 0.85], ["Li", 0.04, 2.98, 0.88], ["Ta", -2.61, 1.49, 0.85], ["Ta", -0.01, 0.01, 3.14], ["Ta", -0.01, -3.01, 0.88], ["O", 1.61, -0.22, -2.74], ["O", -1.58, 2.73, -0.47], ["O", 3.16, 0.04, -0.47], ["O", -1.01, -1.33, -2.75], ["O", -0.68, 1.5, -2.8]], "0": [["O", 0.84, -1.85, -0.46], ["O", -2.09, 0.04, -0.5], ["O", 1.04, 1.82, -0.52], ["O", 1.55, 0.19, 1.82], ["O", -0.66, -1.45, 1.82], ["O", -0.93, 1.36, 1.8], ["Ta", 2.6, 1.47, 0.83], ["Ta", 0.0, -2.98, 0.85], ["Li", 0.02, 2.98, 0.87], ["Ta", -0.02, 0.01, 3.13], ["Ta", -2.62, 1.48, 0.84], ["O", 1.59, -0.2, -2.76], ["O", -1.6, 2.73, -0.48], ["O", 3.19, 0.09, -0.43], ["O", -1.02, -1.33, -2.76], ["O", -0.69, 1.49, -2.8]]}}}, "notes": {"on all the methods": ["Charges from +1 to −1 were calculated, in a supercell of 80 atoms whose images lie 10.3 Å apart. There, at one mean-value k-point, away from Γ, VASP relaxed 23 defect structures with PBEsol, and then, with r²SCAN, the best at each charge that the defect held. A relaxation stops, often at its first step in the second functional, once it is predicted to gain under 4 meV more in the first or 8 meV in the second (16 after its first step), and that gain is counted. One that runs out of steps may have up to 50 meV left. The size correction (after Kumagai and Oba) uses a static permittivity of 34 to 39 by axis. Of the structures in PBEsol, 12 began from random places, at a charge of +1. Where PBEsol left other forms near the best there, the lowest few were relaxed in r²SCAN too. That stage, with its finds carried to nearby charges, lowered the first supercell's own state by 0.69 eV at +1.", "Only its likeliest places and some random ones were calculated, so a lower one may have been missed.", "A guest that takes a host atom's site, and leaves that atom between the others, can count as this defect too, but the search often misses such forms. The values aren't compared with those of the two as separate defects, which may cost less.", "Every value leaves out spin–orbit coupling, which in r²SCAN narrows the host's gap by 0.12 eV (3%).", "The host was relaxed with its symmetry kept. On a coarser k-mesh that both codes took, VASP's gap with the supercell's PAW files differs from our DFT code's in HSE06 by −0.098 eV (−1.8%), and in DD-RSH-CAM by −0.198 eV (−3.0%). The conduction-band bottom is set by our DFT code's gap, so depths below it from VASP's cells would change by as much against VASP's own.", "DD-RSH-CAM's share of exact exchange comes from the electronic permittivity in r²SCAN, and wasn't made self-consistent. Fitted to the screening in the random-phase approximation on r²SCAN's bands, its inverse range is 1.42 Å⁻¹.", "The search can still miss a lower structure. In 91 settled defects of a random sample, twelve further random starting structures at each charge that they held lowered the least energy at some Fermi level by over 0.1 eV in 11, in r²SCAN's first supercell. The median of those falls was 0.4 eV (17% of the gap), and the largest 1.9 eV. Counting unstable charges too, 27 of 424 states fell by over 0.1 eV. This record's values include no such further random structures.", "To scale any error here, 0.1 eV is 1.8% of this crystal's gap in HSE06. The tests and other runs of ours that the methods' notes cite mostly used earlier builds of the programs."], "on r²SCAN": ["Aligned by the mean electrostatic potential, HSE06's valence-band top lies 0.72 eV below r²SCAN's, and its conduction-band bottom 0.38 eV above r²SCAN's, whose gap is 4.33 eV with the supercell's settings. Unless it is said below, a deep level stays put while those edges move, so its depth changes by that edge's shift.", "With r²SCAN, VASP also relaxed the states that are stable or nearly so in a larger supercell, of 190 atoms whose images lie 13.7 Å apart, and corrected them likewise. That changed their energies by −0.01 eV at +1 and −0.33 eV at 0 with the electron trapped. The results include those changes, while the structures are the first cell's. Any other charge takes the change of the nearest one that was repeated without a trapped carrier. Counting from the valence-band top, the first cell alone gave (+1/0) at 5.41 eV. A still larger cell might move (+1/0) by up to as much again, either way.", "At the level (+1/0) the electron is localised on a single Ta (one with 6 O neighbours), though it is at the point of spreading. Its energy is taken from the orbital that it fills, in the distorted cell with that orbital empty, since r²SCAN would spread it out, and moves with the conduction-band bottom from r²SCAN to HSE06. It isn't known whether the defect can turn negative, since no starting structure put a second electron into the first one's distortion.", "At a charge of +1, it has 6 O at 2.14 to 2.44 Å, and one Li atom has moved 3.1 Å away from it. At a charge of 0 the defect has the localised electron. 64% of its orbital is on one Ta, with 7% on another Ta nearby. The first Ta's 6 bonds to O, of 1.90 to 2.08 Å, lengthen by between 0.02 and 0.10 Å.", "From its element at 0 K, whatever else that would form, it costs 1.03 eV less.", "At a charge of 0 the defect can capture a hole from the valence-band top, which frees 5.09 eV. Its luminescence isn't settled, since its relaxation energy depends too much on the supercell. The atoms then move, by 1.3 amu^½ Å in mass-weighted distance. Any error in HSE06's gap passes into these energies.", "O₂ is taken as no richer than at 1000 K and 1 bar, and all else is at 0 K. With the Fermi level less than 3.11 eV above the valence-band top its energy is below zero, so it would form until it had pushed the Fermi level back.", "In such a compound of Ta, HSE06's gap may be too wide as well as too narrow, and the levels' depths err with it. The edges' error also passes into the formation energies of charged states, and of those with a shallow or localised carrier.", "The chemical potentials rest on energies at 0 K in r²SCAN, by our DFT code, of the elements, the host and any competing phases, each relaxed within its symmetry and searched for lower magnetic states in small cells. Those phases were picked from lists of known and predicted crystals by earlier calculations and learned potentials' estimates, so one may have been missed. Unmeasured cells that seem to be only the host with a little of the guest weren't counted.", "The potentials depend on a compound of which our lists have no measured structure. If it isn't really so stable, the defect would usually cost less.", "At a charge of +1 and 0 it has in effect taken one Li's site in the first supercell, so the atom without a site is the host's.", "Only the nearest neighbours are listed, so longer bonds may be left out."], "on HSE06": ["Our DFT code then relaxed the perfect cell and two of the defect's structures in HSE06, on the same lattice. The perfect cell's atoms moved by up to 0.02 Å, which gained 0.08 eV, and the defect's structures were given the same moves beforehand. The valence-band top and the gap of 5.43 eV are HSE06's by our DFT code for the crystal's own cell, whose atoms were relaxed likewise, but on a k-mesh and with its symmetry kept. That narrowed the gap by 0.01 eV.", "At each structure's end our DFT code searched for a lower electronic state, with the net spin free. The atoms were held in that search, so it can miss a state that is lower only once they have moved. For the states that count it found none more than 0.03 eV lower.", "With r²SCAN, VASP also relaxed the states that are stable or nearly so in a larger supercell, of 190 atoms whose images lie 13.7 Å apart, and corrected them likewise. That changed their energies by −0.01 eV at +1 and −0.33 eV at 0. HSE06 wasn't run in that cell, and its energies at those charges are given the same changes. A still larger cell might move a level by up to as much again, either way. Any other charge takes the change of the nearest one that was repeated without a trapped carrier. Where its own electron is spread and not trapped, that state takes the change of the one without it.", "As the Fermi level rises through the gap, the defect's charge goes from +1 to 0. (+1/0) isn't settled: at a charge of 0, the study in r²SCAN, with self-interaction taken out, traps its electron, and the hybrid binds it less than that study does, and by under 0.6 eV if at all, starting from a structure from that study. It isn't known whether the defect can turn negative.", "Counting from the valence-band top, the study from r²SCAN's energies, in HSE06's gap of 5.44 eV on r²SCAN's structure, has (+1/0) at 5.09 eV. That study's energy at a charge of 0 isn't plain r²SCAN's, whose self-interaction tends to spread a carrier. The trapped electron's energy is taken from its orbital, as calculated in the same structure without that carrier.", "At a charge of +1, it has 6 O at 2.15 to 2.45 Å, and one Li atom has moved 3.1 Å away from it.", "In HSE06 some of the charge is in a band at a charge of 0, so that state is left out.", "The defect's own relaxation in HSE06 gained 0.01 eV at +1. With self-interaction taken out, the study in r²SCAN traps an electron 0.35 eV from the conduction-band bottom, at a charge of 0. Methods can differ by half an eV or more on such a carrier, even on one structure.", "These further numbers aren't settled. A state at a charge of 0 isn't counted, since some of the charge is in a band. If it is counted, then by HSE06's own states, at +1 and 0, (+1/0) lies 0.16 eV below the conduction-band bottom. The energy of so spread an electron depends on the cell. At its one k-point, the perfect crystal's lowest empty level lies 0.20 eV above the conduction-band bottom, and the electron gains up to 0.16 eV by exchange with itself.", "No starting structure put a second electron into the first one's distortion, so a state with two may lie lower than any here, which would deepen its level or add one.", "In such a compound of Ta, HSE06's gap may be too wide as well as too narrow, and the levels' depths err with it.", "At a charge of +1 it has in effect taken one Li's site in the first supercell, so the atom without a site is the host's.", "Only the nearest neighbours are listed, so longer bonds may be left out."], "on DD-RSH-CAM": ["Our DFT code then relaxed the perfect cell and two of the defect's structures in DD-RSH-CAM, on the same lattice. The perfect cell's atoms moved by up to 0.04 Å, which gained 0.30 eV, and the defect's structures were given the same moves beforehand. The valence-band top and the gap of 6.54 eV are DD-RSH-CAM's by our DFT code for the crystal's own cell, whose atoms were relaxed likewise, but on a k-mesh and with its symmetry kept. That narrowed the gap by 0.01 eV. DD-RSH-CAM's share of exact exchange falls from 100% at short range to 22% at long range, which is the inverse of the crystal's electronic permittivity, and is half way between at 0.3 Å. Where a band edge is made of d levels whose shell isn't full, DD-RSH-CAM's gap can be far too wide: by 1 to 3 eV in the monoxides from MnO to NiO (Liu et al., 2020, J. Phys.: Condens. Matter 32, 015502). In our tests it is 0.7 eV too wide in TiO₂, whose shell is empty, and in LiCoO₂, whose cobalt has no moment, it is 6.5 eV where HSE06 gives 4.2.", "At each structure's end our DFT code searched for a lower electronic state, with the net spin free. The atoms were held in that search, so it can miss a state that is lower only once they have moved. For the states that count it found none more than 0.03 eV lower.", "With r²SCAN, VASP also relaxed the states that are stable or nearly so in a larger supercell, of 190 atoms whose images lie 13.7 Å apart, and corrected them likewise. That changed their energies by −0.01 eV at +1 and −0.33 eV at 0. DD-RSH-CAM wasn't run in that cell, and its energies at those charges are given the same changes. A still larger cell might move a level by up to as much again, either way. Any other charge takes the change of the nearest one that was repeated without a trapped carrier. Where its own electron is spread and not trapped, that state takes the change of the one without it.", "Its levels in DD-RSH-CAM aren't settled, since at a charge of 0 a carrier has a wide orbital, which in so small a cell gains up to 0.4 eV too much by exchange with itself.", "Counting from the valence-band top, the study from r²SCAN's energies, in HSE06's gap of 5.4 eV, has (+1/0) at 5.09 eV. That puts (+1/0) 0.35 eV below HSE06's conduction-band bottom. That study's energy at a charge of 0 isn't plain r²SCAN's, whose self-interaction tends to spread a carrier. The trapped electron's energy is taken from its orbital, as calculated in the same structure without that carrier.", "These further numbers aren't settled. By DD-RSH-CAM's own states, at +1 and 0, (+1/0) lies 0.44 eV below the conduction-band bottom. The energy of so spread an electron depends on the cell. At its one k-point, the perfect crystal's lowest empty level lies 0.23 eV above the conduction-band bottom, and the electron gains up to 0.41 eV by exchange with itself.", "At a charge of +1 and 0 it has in effect taken one Li's site in the first supercell, so the atom without a site is the host's."]}, "run_times": ["HSE06 single point, with a search for lower states, in our DFT code (80 atoms): 482 s on 8 vCPUs (AMD EPYC).", "HSE06 relaxation, with a search for lower states, in our DFT code, 3 runs (80 to 81 atoms): 239 to 4,524 s each on 8 vCPUs (AMD EPYC, Intel Xeon).", "HSE06 band edges of the host in our DFT code (10 atoms): 16 s on 16 vCPUs (AMD EPYC).", "HSE06 relaxation of the host's own cell in our DFT code (10 atoms): 72 s on 8 vCPUs (Intel Xeon).", "HSE06 band edges of the host in our DFT code (10 atoms): 183 s on 8 vCPUs (Intel Xeon).", "DD-RSH-CAM single point, with a search for lower states, in our DFT code (80 atoms): 613 s on 8 vCPUs (AMD EPYC).", "DD-RSH-CAM relaxation, with a search for lower states, in our DFT code, 3 runs (80 to 81 atoms): 610 to 4,471 s each on 8 vCPUs (AMD EPYC, Intel Xeon).", "DD-RSH-CAM band edges of the host in our DFT code (10 atoms): 32 s on 16 vCPUs (AMD EPYC).", "DD-RSH-CAM relaxation of the host's own cell in our DFT code (10 atoms): 115 s on 8 vCPUs (AMD EPYC).", "DD-RSH-CAM band edges of the host in our DFT code (10 atoms): 120 s on 8 vCPUs (AMD EPYC).", "HSE06 single point of a reference in our DFT code (1 atoms): 18 s on 8 vCPUs (AMD EPYC).", "r²SCAN single point, with a search for lower states, in our DFT code, 3 runs (80 to 81 atoms): 43 to 76 s each on 8 vCPUs (AMD EPYC, Intel Xeon).", "r²SCAN single point of a reference in our DFT code (1 atoms): 4 s on 8 vCPUs (AMD EPYC)."]}